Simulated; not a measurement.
{"defect": "a vacancy of O", "place": "0.5 Å into the ZnO from interface 1, ZnO(11-20) under amorphous Al₂O₃", "stack": "amorphous Al₂O₃ on ZnO(11-20)", "series": ["the O vacancy in a stack of amorphous Al₂O₃ on ZnO(11-20), by its depth at interface 1, ZnO(11-20) under amorphous Al₂O₃"], "model": "The clean cell has 253 atoms and is 11.2 × 10.4 Å in the plane. It repeats 13 Å of ZnO and 12 Å of amorphous Al₂O₃, with no vacuum. The periodic stack has 13 Å of ZnO(11-20), at its own lattice, and 12 Å of amorphous Al₂O₃, with two abrupt interfaces and no hydrogen. The glass was melted and quenched between the crystal's faces, with springs to keep the crystal whole, on the learned potential NEP89, and then annealed on the learned potential PET-MAD, while a restraint kept the layers from polarising along the normal. This one was chosen from 8 that r²SCAN relaxed, by their energies, gaps, built-in fields and odd coordinations. r²SCAN aged it by keeping whichever of 210 local disturbances lowered it without ordering the glass further, and relaxed its atoms and its period. One that lowered it by 0.3 eV, at rough settings, wasn't kept. It is one model of many possible local structures. The disorder of so small a cell leaves a built-in field of about 0.7 V/nm in the film, in HSE06, which shifts its levels with depth.", "method": "Plane-wave PAW DFT in our DFT code, with waves that fade out about a cutoff of 510 eV and end at 561, the one k-point (¼, ¼, ¼) and 0.01 eV of Gaussian smearing. The meta-GGA r²SCAN and the screened hybrid HSE06 each relaxed all the atoms, at a fixed lattice. The learned potential PET-MAD, which knows no charge, relaxed 58 starts near this site and proposed 28 forms. Rough neutral single points, and then the relaxed states' orbitals, suggested which charges could be stable with the Fermi level between about 0.0 and 4.1 eV on HSE06's scale below. No charge past ±4 was tried, nor past ±2 in a cell that differs from the clean one only by an O atom or an added H. r²SCAN relaxed the likeliest forms, and some that were built by rule, with the charge +2, +1, 0, −1 or −2. In each charge that it held, it also relaxed any new form among the lowest two that another learned potential found from those forms and 32 or more distortions. That search had two rounds, whose starts and forms are counted together, repeats included. The second had more and other distortions, and handed up to twice as many forms to r²SCAN. HSE06 relaxed the lowest of them and further starts, with the charge +2, +1 or 0. Each charge's lowest state was then solved again, in every functional, with a free spin and a search for lower electronic states. A charge counts only if it stays at the defect. Its periodic images are removed by this study's own solution of Komsa and Pasquarello's model, with a Gaussian charge and a fitted dipole between layers of calculated permittivity, lined up at the far atoms. As a check, HSE06 relaxed each state again in a cell of twice the area, without that search. A layer's band edges are calculated apart, in the same functional on a k-mesh, and lined up by the potential at its inner atoms. They are the bulk material's, and lack a thin layer's confinement, though a monolayer's are those of the lone sheet. A crystal's have r²SCAN's shift from spin–orbit coupling, which nothing else has, and a glass's lie in the tails of its bands. No energy has vibrations or temperature.", "known_errors": "Against 10 measured levels of dangling bonds at Si and SiC under SiO₂, HSE06 was 0.58 eV off on average (28% of the gap). That failed our check, as it did no better between like cases than predicting no change. On Si its +1/0 levels were on average 0.31 eV too low (28%), and its 0/−1 levels 0.13 eV too high (12%). On SiC those of a C adatom over a second-layer C, which may not be the measured centre, were 2.01 eV too high (62%). Against 46 measured levels of main-group defects in bulk crystals, placed in the middle of such stacks' channels, HSE06 gave a value for 43, and was 0.13 eV off on average (7% of the gap). That missed our marks, but beat predicting no change between like cases. Against 24 measured levels of transition metals placed likewise, HSE06 was 0.18 eV off on average (13% of the gap). That passed our check. Against 9 measured levels in insulators, which are less surely assigned, HSE06 gave a value for 7, and was 0.54 eV off on average (8% of the insulator's calculated gap), mostly too low. That missed our marks, but beat predicting no change between like cases. Against 36 measured valence offsets at insulators, HSE06 was 0.73 eV off on average (36% of their size), mostly too low. That missed our marks, but beat predicting no change between like cases. HSE06's isotropic hyperfine couplings were a median of 22% from 9 measured ones. That missed our marks, but beat predicting no change between like cases. This stack's HSE06 barrier for holes from ZnO into amorphous Al₂O₃, as a mean over its interfaces, is 0.93 eV (85%) under the median of 2 laboratories' measurements. A 4×4 k-mesh moved r²SCAN's formation energies of seven defects by up to 0.03 eV (about 1%) in a stack on Si that is 12 Å wide, and a Si vacancy's by 0.18 eV (about 5%) in one of 11 Å. The search for forms had one round unless the method says two, and it can miss a lower one, above all in a glass. After one round, a harder search put some charge over 0.1 eV lower in r²SCAN in 18 of 70 random defects, by 0.55 eV on average (19% of those formation energies) and up to 1.3. After two, a third round did so in 8 of 50 others, by 0.47 eV on average (23% of those formation energies) and up to 1.0. A state with fewer than two unpaired electrons had our DFT code's light search for lower electronic states, and its standard one lowered none of 180 such states. In 139 defects, VASP's r²SCAN levels on the same structures differed by 0.02 eV on average (0.8% of the first layer's HSE06 gap).", "notes": ["In HSE06 the valence band of amorphous Al₂O₃ reaches into the gap of ZnO, to 0.27 eV, so a level or a Fermi level under that lies in that band."], "conventions": "Edges, levels and orbitals count from each functional's own valence edge of ZnO, where that layer comes nearest to the defect. A formation energy has the Fermi level there, and exchanges atoms with O₂ molecules. Atoms keep their numbers in the clean stack. The near atoms' places count from the defect's centre, with z across the layers. Each is at its periodic image nearest that, so a bond may cross the cell's edge. An IAO charge is an atom's charge in our DFT code's intrinsic atomic orbitals. A distortion includes any shift of whole layers against each other, which so small a cell can exaggerate.", "the_site_in_the_clean_stack_in_HSE06": {"atoms": [{"atom": "O203", "bonds_angstrom": ["Al 1.819", "Zn 1.984", "Zn 2.000", "Zn 2.118"], "bond_angles_degrees": [101.1, 104.4, 104.8, 109.3, 111.1, 123.5], "iao_charge": -1.21}], "distances_between_its_neighbours_angstrom": [3.12, 3.12, 3.18, 3.24, 3.28, 3.35]}, "band_edges_eV": {"HSE06": {"ZnO": {"valence": 0.0, "conduction": 2.52}, "amorphous Al₂O₃": {"valence": 0.27, "conduction": 5.71}}, "HISS": {"ZnO": {"valence": 0.0, "conduction": 3.44}, "amorphous Al₂O₃": {"valence": 0.19, "conduction": 6.7}}, "TASK": {"ZnO": {"valence": 0.0, "conduction": 2.21}, "amorphous Al₂O₃": {"valence": 0.07, "conduction": 6.18}}, "r²SCAN": {"ZnO": {"valence": 0.0, "conduction": 1.24}, "amorphous Al₂O₃": {"valence": 0.16, "conduction": 4.53}}, "G₀W₀ from HSE06, in the bulk crystal, on HSE06's scale, with no like correction to the defect's levels": {"known_error": "G₀W₀'s edges aren't shown to be better than the hybrids'. It has no vertex terms or vibrations, its gap of Si is 1.41 eV, or 26% over the 1.12 measured at room temperature, and a start from r²SCAN made seven crystals' gaps 6 to 15% narrower.", "ZnO": {"valence": -1.18, "conduction": 2.63}}}, "lowest held charges as the Fermi level rises through the gap of ZnO": {"HSE06": ["+2", "0"], "HISS": ["+2", "0"], "TASK": ["+2", "0"], "r²SCAN": ["+2", "0"]}, "charge_transition_levels": [{"charges": "+2/+1", "eV": {"HSE06": 2.32, "HISS": 2.92, "TASK": 1.45, "r²SCAN": 1.36}, "against ZnO": {"in the gap": ["HSE06", "HISS", "TASK"], "over the conduction edge": ["r²SCAN"]}, "in_HSE06": {"both_charges_can_be_the_lowest": false, "mass_weighted_distortion_angstrom_root_u": 7.4, "note": "The two charges differ in their bonds, so the distortion and any relaxation energy include that rebonding, which may have a barrier.", "from the edges of ZnO, eV": {"over_valence": 2.32, "under_conduction": 0.2}, "from the edges of amorphous Al₂O₃, eV": {"over_valence": 2.05, "under_conduction": 3.39}, "at the fixed atoms of charge +1": {"vertical_level_eV": 0.81, "relaxation_energy_eV": 1.51}, "eV in a cell of twice the area": 2.28}}, {"charges": "+2/0", "eV": {"HSE06": 2.12, "HISS": 2.74, "TASK": 1.19, "r²SCAN": 1.15}, "against ZnO": {"in the gap": ["HSE06", "HISS", "TASK", "r²SCAN"]}, "in_HSE06": {"both_charges_can_be_the_lowest": true, "mass_weighted_distortion_angstrom_root_u": 12.4, "note": "The two charges differ in their bonds, so the distortion and any relaxation energy include that rebonding, which may have a barrier.", "from the edges of ZnO, eV": {"over_valence": 2.12, "under_conduction": 0.4}, "from the edges of amorphous Al₂O₃, eV": {"over_valence": 1.85, "under_conduction": 3.59}, "eV in a cell of twice the area": 2.06}}, {"charges": "+1/0", "eV": {"HSE06": 1.93, "HISS": 2.56, "TASK": 0.94, "r²SCAN": 0.94}, "against ZnO": {"in the gap": ["HSE06", "HISS", "TASK", "r²SCAN"]}, "in_HSE06": {"both_charges_can_be_the_lowest": false, "mass_weighted_distortion_angstrom_root_u": 5.7, "note": "The two charges differ in their bonds, so the distortion and any relaxation energy include that rebonding, which may have a barrier.", "from the edges of ZnO, eV": {"over_valence": 1.93, "under_conduction": 0.6}, "from the edges of amorphous Al₂O₃, eV": {"over_valence": 1.65, "under_conduction": 3.78}, "at the fixed atoms of charge +1": {"vertical_level_eV": 3.04, "relaxation_energy_eV": 1.11}, "at the fixed atoms of charge 0": {"vertical_level_eV": 0.6, "relaxation_energy_eV": 1.33}, "eV in a cell of twice the area": 1.85}}], "U = E(q+1) + E(q−1) − 2E(q), in eV, by q": {"+1": {"HSE06": -0.4, "HISS": -0.36, "TASK": -0.51, "r²SCAN": -0.42}}, "charge_states": [{"charge": "+2", "formation_energy_eV": {"HSE06": 0.41, "HISS": -0.36, "r²SCAN": 2.56}, "in_HSE06": {"net_spin_moment_mu_B": 0, "atoms": [{"atom": "Al133", "bonds_angstrom": {"O188": 1.728, "O214": 1.742, "O194": 1.753, "O222": 1.803}, "bond_angles_degrees": [88.9, 98.2, 107.4, 109.0, 120.0, 125.4], "iao_charge": 1.26, "iao_charge_in_the_clean_stack": 1.25}, {"atom": "Zn60", "bonds_angstrom": {"O250": 1.893, "O100": 1.897, "O187": 1.93}, "bond_angles_degrees": [106.1, 114.6, 135.1], "iao_charge": 1.49, "iao_charge_in_the_clean_stack": 1.5}, {"atom": "Zn62", "bonds_angstrom": {"O114": 1.885, "O98": 1.967, "O122": 1.999, "O188": 2.103}, "bond_angles_degrees": [75.0, 94.2, 105.7, 108.1, 116.0, 143.3], "iao_charge": 1.5, "iao_charge_in_the_clean_stack": 1.49}, {"atom": "Zn52", "bonds_angstrom": {"O96": 1.886, "O105": 1.899, "O110": 1.901}, "bond_angles_degrees": [111.2, 118.6, 125.5], "iao_charge": 1.43, "iao_charge_in_the_clean_stack": 1.46}, {"atom": "Zn58", "bonds_angstrom": {"O105": 1.937, "O196": 1.962, "O229": 1.991, "O222": 2.212}, "bond_angles_degrees": [81.4, 102.1, 107.9, 110.2, 113.1, 136.1], "iao_charge": 1.5, "iao_charge_in_the_clean_stack": 1.49}, {"atom": "O188", "bonds_angstrom": {"Al133": 1.728, "Al135": 1.901, "Zn62": 2.103}, "bond_angles_degrees": [95.2, 124.6, 128.0], "iao_charge": -1.02, "iao_charge_in_the_clean_stack": -1.03}, {"atom": "Al140", "bonds_angstrom": {"O243": 1.749, "O234": 1.754, "O220": 1.759, "O123": 1.76}, "bond_angles_degrees": [88.4, 97.8, 106.5, 112.4, 115.5, 126.3], "iao_charge": 1.35, "iao_charge_in_the_clean_stack": 1.33}, {"atom": "O215", "bonds_angstrom": {"Al167": 1.816, "Al178": 1.829, "Al148": 1.842}, "bond_angles_degrees": [89.0, 93.5, 133.9], "iao_charge": -0.9, "iao_charge_in_the_clean_stack": -0.91}], "distances_across_the_defect_angstrom": {"Al133–Zn62": 3.45, "Zn62–Zn52": 3.68, "Zn60–Zn62": 3.86, "Al133–Zn52": 3.94, "Zn60–Zn52": 4.08, "Al133–Zn60": 4.26}, "new_bonds_angstrom": {"Zn58–O222": 2.21, "Zn62–O188": 2.1, "Al133–O222": 1.8, "Al178–O215": 1.83}, "broken_bonds_angstrom": {"Zn58–O188": 2.82, "Al140–O215": 2.67, "Al178–O222": 3.12}, "largest_move_of_a_host_atom_angstrom": {"within 5 Å": 0.86, "beyond": 0.86}, "localised_orbitals": [{"eV": 3.58, "spin": "both", "filling": 0.0, "share_on_the_near_atoms": 0.39, "largest_shares": {"Zn60": 0.09, "Zn62": 0.07, "Zn52": 0.04, "O188": 0.03}}], "included_correction_for_periodic_images_eV": 0.3, "near_atoms_angstrom": {"Zn62": [0.21, -2.02, -0.07], "O188": [1.7, -0.85, 0.85], "Al133": [1.49, 0.61, 1.76], "Zn60": [-2.3, 0.91, -0.16], "Zn52": [1.25, 0.82, -2.17], "O194": [1.25, 2.13, 0.93], "O122": [-1.74, -2.43, -0.07], "Zn61": [0.06, 3.08, -0.25], "O98": [0.92, -2.46, -1.86], "O187": [-3.01, -0.23, 1.22], "O100": [-2.77, 0.1, -1.81], "O250": [-1.85, 2.75, -0.28], "O96": [0.02, 0.13, -3.42], "O105": [2.94, 0.07, -1.75], "O214": [0.86, 0.21, 3.34], "O110": [1.0, 2.69, -1.93], "O114": [1.32, -3.25, 0.82], "Al135": [2.76, -2.32, 1.4], "Zn58": [3.81, 0.73, -0.15], "O222": [3.23, 1.03, 1.97], "Al148": [-0.52, -0.64, 4.36], "O196": [3.78, 2.69, -0.12], "O243": [0.14, -2.3, 4.17], "Al178": [1.97, 0.28, 4.72], "O229": [-5.51, 0.14, 0.02], "O215": [0.59, -0.26, 5.79], "Al140": [0.73, -2.92, 5.7], "O220": [0.47, -4.55, 5.08], "O234": [2.46, -2.72, 5.88], "Al167": [0.85, 1.21, 6.81], "O123": [-0.46, -2.98, 7.0]}}, "change of HSE06's formation energy in a cell of twice the area, eV": 0.07, "higher_forms_without_the_electronic_search": {"HSE06": [{"eV_higher": 0.06, "net_spin_moment_mu_B": 0, "new_bonds_angstrom": {"Al133–O222": 1.79, "Al178–O215": 1.83}, "broken_bonds_angstrom": {"Al140–O215": 2.7, "Al178–O222": 2.83}}], "r²SCAN": [{"eV_higher": 0.07, "net_spin_moment_mu_B": 0, "new_bonds_angstrom": {"Al133–O222": 1.79, "Al178–O215": 1.84}, "broken_bonds_angstrom": {"Al140–O215": 2.68, "Al178–O222": 2.85}}]}}, {"charge": "+1", "formation_energy_eV": {"HSE06": 2.73, "HISS": 2.56, "r²SCAN": 3.91}, "in_HSE06": {"net_spin_moment_mu_B": 1, "atoms": [{"atom": "Al133", "bonds_angstrom": {"O188": 1.736, "O214": 1.737, "O194": 1.746, "O222": 1.799}, "bond_angles_degrees": [91.1, 92.9, 100.9, 115.2, 117.3, 125.2], "iao_charge": 1.18, "iao_charge_in_the_clean_stack": 1.25}, {"atom": "Zn60", "bonds_angstrom": {"O100": 1.952, "O250": 1.98, "O187": 1.991}, "bond_angles_degrees": [99.9, 106.8, 120.1], "iao_charge": 1.28, "iao_charge_in_the_clean_stack": 1.5}, {"atom": "Zn62", "bonds_angstrom": {"O114": 1.912, "O98": 1.96, "O122": 2.008}, "bond_angles_degrees": [95.0, 111.3, 112.2], "iao_charge": 1.32, "iao_charge_in_the_clean_stack": 1.49}, {"atom": "Zn52", "bonds_angstrom": {"O96": 1.926, "O110": 1.939, "O105": 1.94}, "bond_angles_degrees": [109.0, 112.0, 115.9], "iao_charge": 1.34, "iao_charge_in_the_clean_stack": 1.46}, {"atom": "Al140", "bonds_angstrom": {"O243": 1.741, "O234": 1.752, "O220": 1.756, "O123": 1.761}, "bond_angles_degrees": [88.6, 98.0, 106.7, 113.2, 114.6, 126.0], "iao_charge": 1.35, "iao_charge_in_the_clean_stack": 1.33}, {"atom": "O215", "bonds_angstrom": {"Al167": 1.803, "Al148": 1.841, "Al178": 1.849}, "bond_angles_degrees": [89.7, 93.6, 134.6], "iao_charge": -0.91, "iao_charge_in_the_clean_stack": -0.91}, {"atom": "Al178", "bonds_angstrom": {"O198": 1.744, "O209": 1.752, "O214": 1.786, "O215": 1.849}, "bond_angles_degrees": [87.0, 88.4, 109.6, 117.9, 122.8, 127.4], "iao_charge": 1.37, "iao_charge_in_the_clean_stack": 1.35}, {"atom": "O222", "bonds_angstrom": {"Al136": 1.754, "Al133": 1.799, "Al152": 1.914}, "bond_angles_degrees": [90.7, 120.6, 147.0], "iao_charge": -0.93, "iao_charge_in_the_clean_stack": -0.9}], "distances_across_the_defect_angstrom": {"Zn62–Zn52": 3.28, "Zn60–Zn62": 3.28, "Zn60–Zn52": 3.39, "Al133–Zn62": 3.59, "Al133–Zn52": 3.76, "Al133–Zn60": 3.99}, "new_bonds_angstrom": {"Al133–O222": 1.8, "Al178–O215": 1.85}, "broken_bonds_angstrom": {"Al140–O215": 2.69, "Al178–O222": 2.72}, "largest_move_of_a_host_atom_angstrom": {"within 5 Å": 0.63, "beyond": 0.77}, "hirshfeld_spins": {"Zn60": 0.23, "Zn62": 0.2, "Zn52": 0.13, "Al133": 0.04}, "hyperfine_couplings_MHz": [{"atom": "Zn60", "isotope": "Zn-67", "isotropic": 199.7, "principal_values": [190.8, 191.4, 217.0]}, {"atom": "Zn62", "isotope": "Zn-67", "isotropic": 159.3, "principal_values": [151.9, 152.9, 173.2]}, {"atom": "Zn52", "isotope": "Zn-67", "isotropic": 64.3, "principal_values": [58.8, 59.5, 74.6]}, {"atom": "O122", "isotope": "O-17", "isotropic": -40.3, "principal_values": [-53.0, -34.0, -33.8]}], "localised_orbitals": [{"eV": 1.32, "spin": "up", "filling": 1.0, "share_on_the_near_atoms": 0.88, "largest_shares": {"Zn60": 0.23, "Zn62": 0.19, "Zn52": 0.12, "O122": 0.04}}, {"eV": 2.75, "spin": "down", "filling": 0.0, "share_on_the_near_atoms": 0.73, "largest_shares": {"Zn60": 0.17, "Zn62": 0.15, "Zn52": 0.12, "O122": 0.04}}], "included_correction_for_periodic_images_eV": 0.04, "near_atoms_angstrom": {"Zn62": [0.1, -1.94, -0.22], "Zn60": [-1.89, 0.67, -0.21], "Zn52": [1.02, 0.7, -1.94], "Al133": [1.56, 0.64, 1.78], "O188": [2.25, -0.64, 0.83], "O194": [1.28, 2.17, 0.99], "O122": [-1.82, -2.52, -0.11], "Zn61": [0.05, 3.11, -0.18], "O187": [-3.0, -0.25, 1.17], "O250": [-1.84, 2.64, -0.28], "O98": [0.92, -2.55, -1.89], "O100": [-2.81, 0.06, -1.82], "O114": [1.23, -2.99, 0.91], "O110": [0.95, 2.63, -1.88], "O105": [2.84, 0.03, -1.83], "O214": [0.84, 0.15, 3.28], "O96": [-0.02, 0.08, -3.44], "O222": [3.17, 1.21, 2.36], "Al152": [2.86, 2.94, 1.62], "Al148": [-0.52, -0.63, 4.35], "O243": [0.14, -2.28, 4.19], "Al178": [1.99, 0.32, 4.64], "Al136": [4.35, 0.06, 2.97], "O198": [3.56, -0.42, 4.47], "O215": [0.61, -0.22, 5.75], "O209": [2.12, 1.78, 5.59], "Al140": [0.74, -2.91, 5.7], "O220": [0.48, -4.53, 5.08], "Al167": [0.88, 1.24, 6.77], "O234": [2.47, -2.72, 5.89], "O123": [-0.45, -2.95, 7.0]}}, "change of HSE06's formation energy in a cell of twice the area, eV": 0.02}, {"charge": "0", "formation_energy_eV": {"HSE06": 4.66, "HISS": 5.12, "r²SCAN": 4.86}, "in_HSE06": {"net_spin_moment_mu_B": 0, "atoms": [{"atom": "Al133", "bonds_angstrom": {"O214": 1.728, "O188": 1.73, "O194": 1.737, "O222": 1.845}, "bond_angles_degrees": [91.6, 91.6, 91.8, 116.3, 119.8, 123.7], "iao_charge": 1.13, "iao_charge_in_the_clean_stack": 1.25}, {"atom": "Zn60", "bonds_angstrom": {"O100": 2.021, "O187": 2.09, "O250": 2.091, "Zn52": 2.799, "Zn62": 2.799}, "iao_charge": 1.1, "iao_charge_in_the_clean_stack": 1.5}, {"atom": "Zn62", "bonds_angstrom": {"O114": 1.982, "O98": 2.022, "O122": 2.095, "Zn52": 2.771, "Zn60": 2.799}, "iao_charge": 1.17, "iao_charge_in_the_clean_stack": 1.49}, {"atom": "Zn52", "bonds_angstrom": {"O96": 2.009, "O110": 2.012, "O105": 2.035, "Zn62": 2.771, "Zn60": 2.799}, "iao_charge": 1.19, "iao_charge_in_the_clean_stack": 1.46}, {"atom": "Al140", "bonds_angstrom": {"O243": 1.733, "O234": 1.747, "O220": 1.759, "O123": 1.765}, "bond_angles_degrees": [88.8, 97.7, 106.1, 114.5, 115.1, 124.8], "iao_charge": 1.36, "iao_charge_in_the_clean_stack": 1.33}, {"atom": "O215", "bonds_angstrom": {"Al167": 1.775, "Al148": 1.821, "Al178": 1.943}, "bond_angles_degrees": [91.0, 93.9, 136.5], "iao_charge": -0.91, "iao_charge_in_the_clean_stack": -0.91}], "distances_across_the_defect_angstrom": {"Zn62–Zn52": 2.77, "Zn60–Zn52": 2.8, "Zn60–Zn62": 2.8, "Al133–Zn62": 3.41, "Al133–Zn52": 3.47, "Al133–Zn60": 3.71}, "new_bonds_angstrom": {"Zn52–Zn60": 2.8, "Zn52–Zn62": 2.77, "Zn60–Zn62": 2.8, "Al133–O222": 1.84, "Al178–O215": 1.94}, "broken_bonds_angstrom": {"Al140–O215": 2.73}, "largest_move_of_a_host_atom_angstrom": {"within 5 Å": 0.55, "beyond": 0.4}, "localised_orbitals": [{"eV": 1.08, "spin": "both", "filling": 1.0, "share_on_the_near_atoms": 0.87, "largest_shares": {"Zn60": 0.2, "Zn62": 0.18, "Zn52": 0.15, "O122": 0.04}}], "included_correction_for_periodic_images_eV": -0.02, "near_atoms_angstrom": {"Zn60": [-1.61, 0.5, -0.25], "Zn62": [0.09, -1.73, -0.26], "Zn52": [0.8, 0.55, -1.66], "Al133": [1.52, 0.64, 1.73], "O188": [2.44, -0.57, 0.9], "O194": [1.3, 2.2, 1.0], "Zn61": [0.04, 3.11, -0.17], "O122": [-1.83, -2.57, -0.13], "O250": [-1.83, 2.57, -0.29], "O187": [-2.97, -0.27, 1.14], "O114": [1.22, -2.89, 0.88], "O214": [0.75, 0.14, 3.19], "O110": [0.94, 2.55, -1.85], "O105": [2.76, 0.01, -1.82], "O98": [0.91, -2.59, -1.89], "O100": [-2.8, 0.03, -1.82], "O96": [-0.01, 0.06, -3.43], "O222": [3.01, 1.21, 2.65], "Al148": [-0.5, -0.59, 4.31], "O243": [0.13, -2.26, 4.19], "Al178": [2.03, 0.47, 4.43], "O215": [0.65, -0.15, 5.65], "Al140": [0.75, -2.88, 5.69], "O220": [0.48, -4.51, 5.07], "Al167": [0.92, 1.25, 6.71], "O234": [2.48, -2.72, 5.9], "O123": [-0.43, -2.92, 7.0]}}, "change of HSE06's formation energy in a cell of twice the area, eV": -0.06}], "to_add_to_HSE06's_formation_energies_eV": {"with O from ZnO that is in equilibrium with the element Zn": -3.1}, "charges_tried_and_not_held": {"r²SCAN": {"−1": "an electron lay in the stack's own empty states, wholly or in part", "−2": "an electron lay in the stack's own empty states, wholly or in part"}}, "agreement_of_the_functionals": {"formation_energies_of_one_sign": "2 of 3"}, "run_times": ["r²SCAN relaxation in our DFT code (253 atoms): 73 s on 16 vCPUs (AMD EPYC).", "search of the defect's forms with the learned potential PET-MAD, 2 runs (252 atoms): 299 to 309 s each on 16 vCPUs (AMD EPYC).", "r²SCAN single point with a search for lower states in our DFT code (253 atoms): 106 s on 16 vCPUs (AMD EPYC).", "r²SCAN rough single points on the proposed forms in our DFT code, 4 runs (252 atoms): 44 to 157 s each on 16 vCPUs (AMD EPYC).", "r²SCAN relaxation in our DFT code, 30 runs (252 to 253 atoms): 10 to 20 s each on one H100.", "relaxations with a learned potential, and not DFT, 6 runs (252 atoms): 11 to 29 s each on one shared H100.", "r²SCAN single point with a search for lower states in our DFT code, 3 runs (252 atoms): 11 to 13 s each on one H100.", "HSE06 relaxation in our DFT code (253 atoms): 286 s on 16 vCPUs (AMD EPYC).", "HSE06 single point with a search for lower states in our DFT code (253 atoms): 45 s on one H200.", "HSE06 relaxation in our DFT code, 7 runs (252 to 505 atoms): 13 to 72 s each on one H100.", "HSE06 single point with a search for lower states in our DFT code, 6 runs (252 atoms): 32 to 53 s each on one H100.", "HISS single point with a search for lower states in our DFT code, 3 runs (252 atoms): 46 to 48 s each on one H100.", "HISS single point with a search for lower states in our DFT code (253 atoms): 56 s on one H200.", "TASK single point with a search for lower states in our DFT code, 3 runs (252 atoms): 11 to 13 s each on one H100.", "TASK single point with a search for lower states in our DFT code (253 atoms): 144 s on 16 vCPUs (AMD EPYC).", "HSE06 relaxation in our DFT code (506 atoms): 1,159 s on 60 vCPUs (Intel Xeon)."]}